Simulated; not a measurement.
{"formula": "Zr3TaNi2", "space_group": "Fmm2", "property": "plasma frequency and Fermi velocity", "method": {"name": "r²SCAN", "program": "The DFT code and BoltzTraP2 26.3.1", "known_error": "In our tests on 28 metals, its plasma frequencies missed the measured ones by 13% in the median and were mostly too high, most of all in the magnets Fe and FeSn, at 1.7 and 2.6 times the measured."}, "notes": ["BoltzTraP2 interpolated the bands from 2197 irreducible k-points. The sums over the Fermi surface are at 300 K, without spin–orbit coupling. The plasma frequency is Drude's, unscreened. All electrons are taken to have one mean free path λ, which isn't calculated. Correlations that make electrons heavier are left out."], "values": {"plasma_frequency_eV": 3.04, "rms_fermi_velocity_1e5_m_per_s": 2.76, "resistivity_times_mean_free_path_1e-16_ohm_m2": 15.8, "lowest_plasma_frequency_eV": 2.79, "highest_plasma_frequency_eV": 3.25, "resistivity_times_mean_free_path_along_best_axis_1e-16_ohm_m2": 13.8, "resistivity_times_mean_free_path_along_worst_axis_1e-16_ohm_m2": 18.2}, "structure": {"cell": {"a": 5.124, "b": 8.957, "c": 9.116}, "sites": [["Zr", "4a", 0, 0, 0], ["Zr", "8c", 0, 0.1614, 0.3381], ["Ta", "4a", 0, 0, 0.6764], ["Ni", "8b", 0.25, 0.25, 0.091]], "relaxed_in": "r²SCAN", "starting_structure": "a calculated one from the Open Quantum Materials Database"}, "ground_state": {"method": "r²SCAN", "program": "dft", "energy_above_hull_meV_per_atom": 50, "magnetic_order": "none"}, "notes_on_the_results": {"notes": ["The plasma frequency is 3.25 eV along a, 3.06 along c and 2.79 along b, with a root mean square of 3.04. On their own k-mesh, these sums have 0.81 states per eV and atom at the Fermi level.", "The resistivity times λ is 13.8 × 10⁻¹⁶ Ω m² along a, 16.1 along c and 18.2 along b, with a harmonic mean of 15.8."]}, "run_times": {"this_property": ["r²SCAN single point with band energies (6 atoms, 8×8×8 k-mesh, bands at 125 k-points): 45 s on 4 vCPUs (Intel Xeon).", "r²SCAN single point with band energies, 7 runs (6 atoms, 8×8×8 k-mesh): from 17 s (bands at 343 k-points) to 26 s (bands at 320 k-points) on 16 vCPUs (Intel Xeon), summing to 2.3 min.", "BoltzTraP2, band interpolation and Boltzmann transport, 4 runs (6 atoms, 7 bands): from 4 s (125 irreducible k-points) to 26 s (2,197 irreducible k-points) on 4 vCPUs (Intel Xeon), summing to 41 s.", "Together these used 42 vCPU-minutes."]}}